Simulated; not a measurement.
{"material": "amorphous Hf₀.₈Nb₀.₂O₂.₁ on GaN", "family": "amorphous insulators on GaN and silicon carbide", "design": {"channel": "GaN", "host": "Hf", "guest": "Nb", "share": 0.2, "nitrogen": 0}, "what": "one cell of amorphous Hf₀.₈Nb₀.₂O₂.₁", "formula": "Hf24Nb6O63", "method": "Quenched from the melt with the learned potential PET-MAD, which also gave the vibrations, and relaxed with its cell in r²SCAN (our DFT code). The gap with vibrations is from one snapshot, so its difference from the gap at rest is noisy. A gap is at Γ. It passes over one filled level for every 20 anions, and up to as many empty ones that are spread over fewer than ten atoms. The optical permittivity is from r²SCAN in VASP.", "check_against_measurements": {"summary": "Barriers for holes were compared with 18 photoemission values from three groups, mostly of simple oxides on GaN. A change of insulator within one group's values was 0.63 eV off, against 1.03 eV for predicting no change, but among the metal oxides alone it was hardly better than predicting no change. Barriers for electrons failed the same check (1.6 eV off, no better than no change), and oxynitrides, the interface's own dipole and the other properties are unchecked.", "properties": {"barrier for holes": {"bar": "missed, with an error in a change of 0.63 eV, where 0.5 was allowed and predicting no change gives 1.03", "least_change_taken_as_resolved": "0.65 eV"}}, "failed": {"barrier for electrons": "an error in a change of 1.63 eV, against a bar of 0.50 and 1.60 for predicting no change"}}, "known_limit": "Against 12 measured cases on GaN and SiC, ten of this method's conduction edges were within about 0.8 eV, as often high as low. MgO's was about 3 eV too low, and that of an oxide of Al and Ti 1.5 eV too high. So a change in the barrier for electrons between insulators was no better than predicting none.", "caveats": ["By our own rule, a cell is partly crystallised if its cations' strongest Bragg peak is over half a perfect crystal's. Glassy ones have 0.15 to 0.4 of it, and some lie between.", "The hybrid's gaps of these glasses can miss those of real films by about 2 eV either way. Silica's is 9.9 eV against a measured 8.9 (Afanas'ev and Stesmans, 2000), and MgO's barriers on GaN are 2.3 eV for holes and 0.1 for electrons, against a measured 1.2 and 2.8 (Supardan and colleagues, 2019)."], "quench_ps": 13.8, "partly_crystallised": false, "density_g_cm3": 7.785, "optical_permittivity_zz": 4.16, "gap_ev": {"r2scan": 3.951, "hse06": 5.063, "dielectric_dependent_pbe0": 5.746, "dielectric_dependent_pbe0_with_vibrations": 5.366}, "cations": {"Hf": {"anions_around": 6.542, "median_bond_angstrom": 2.114}, "Nb": {"anions_around": 5.667, "median_bond_angstrom": 1.999}}, "largest_force_left_ev_angstrom": 0.047, "structure_from_learned_potential": {"lattice_angstrom": [[10.778, 0.0, 0.0], [0.0, 10.778, 0.0], [0.0, 0.0, 10.778]], "sites_fractional": [["O", 0.1192, 0.7968, 0.3132], ["Hf", 0.5955, 0.5384, 0.0863], ["O", 0.0857, 0.3336, 0.6977], ["Hf", 0.4872, 0.3103, 0.5146], ["O", 0.8721, 0.0865, 0.6581], ["O", 0.0687, 0.6607, 0.963], ["O", 0.0083, 0.1086, 0.8768], ["Hf", 0.7771, 0.311, 0.3001], ["Hf", 0.5557, 0.8544, 0.156], ["Hf", 0.7878, 0.2177, 0.5778], ["O", 0.6119, 0.8756, 0.7945], ["O", 0.7718, 0.147, 0.4003], ["O", 0.9865, 0.5862, 0.177], ["Hf", 0.989, 0.285, 0.8473], ["O", 0.5947, 0.4258, 0.9235], ["O", 0.9791, 0.8829, 0.084], ["O", 0.2763, 0.2724, 0.1208], ["Nb", 0.525, 0.7386, 0.677], ["O", 0.3971, 0.8572, 0.6937], ["Hf", 0.5701, 0.0433, 0.8647], ["O", 0.8084, 0.5285, 0.3295], ["O", 0.0842, 0.3904, 0.9806], ["O", 0.4147, 0.611, 0.6912], ["O", 0.8493, 0.338, 0.709], ["O", 0.2481, 0.6086, 0.1442], ["Nb", 0.6866, 0.5589, 0.4417], ["O", 0.5784, 0.6017, 0.2775], ["O", 0.5762, 0.393, 0.6781], ["Nb", 0.1164, 0.994, 0.9988], ["O", 0.6456, 0.2136, 0.8211], ["Hf", 0.3482, 0.0115, 0.6085], ["Hf", 0.6935, 0.256, 0.0104], ["Hf", 0.0978, 0.7365, 0.1279], ["O", 0.9019, 0.3564, 0.4734], ["O", 0.5943, 0.7059, 0.5204], ["O", 0.4138, 0.4658, 0.4373], ["O", 0.6485, 0.645, 0.7762], ["Hf", 0.8292, 0.0023, 0.1244], ["O", 0.1654, 0.4132, 0.2463], ["Hf", 0.285, 0.527, 0.5831], ["O", 0.4979, 0.9733, 0.4903], ["O", 0.8655, 0.844, 0.8276], ["Hf", 0.1161, 0.223, 0.2302], ["O", 0.7677, 0.5922, 0.9839], ["O", 0.0116, 0.1084, 0.1213], ["Nb", 0.182, 0.2416, 0.5581], ["O", 0.1741, 0.0957, 0.6529], ["O", 0.336, 0.4128, 0.9137], ["O", 0.7602, 0.1745, 0.1682], ["Hf", 0.9769, 0.9563, 0.7396], ["O", 0.0074, 0.8643, 0.5892], ["O", 0.8395, 0.3547, 0.9432], ["O", 0.738, 0.0638, 0.9716], ["O", 0.4313, 0.122, 0.7595], ["Hf", 0.3835, 0.5914, 0.2914], ["O", 0.7333, 0.845, 0.0765], ["Hf", 0.0115, 0.4777, 0.333], ["O", 0.2749, 0.6506, 0.4409], ["O", 0.9478, 0.3267, 0.2349], ["O", 0.1406, 0.423, 0.4957], ["O", 0.9888, 0.6132, 0.4631], ["Hf", 0.9504, 0.5329, 0.9925], ["O", 0.3413, 0.3509, 0.6506], ["O", 0.0997, 0.1942, 0.4159], ["O", 0.5031, 0.2103, 0.0008], ["O", 0.9205, 0.5322, 0.797], ["Hf", 0.3845, 0.1137, 0.1112], ["O", 0.4588, 0.9999, 0.2494], ["O", 0.4929, 0.9687, 0.0205], ["Hf", 0.7264, 0.7665, 0.9073], ["O", 0.2416, 0.0814, 0.2477], ["Hf", 0.113, 0.7509, 0.5014], ["Hf", 0.7298, 0.4716, 0.7861], ["O", 0.3419, 0.1791, 0.4996], ["O", 0.6078, 0.1669, 0.5583], ["Hf", 0.2781, 0.9069, 0.302], ["O", 0.6897, 0.9554, 0.2672], ["O", 0.6873, 0.3898, 0.1531], ["O", 0.6517, 0.3879, 0.4402], ["O", 0.2467, 0.9079, 0.4857], ["O", 0.2222, 0.8824, 0.1085], ["Nb", 0.2587, 0.4391, 0.065], ["O", 0.4269, 0.4702, 0.1413], ["O", 0.7804, 0.5442, 0.5919], ["O", 0.261, 0.0855, 0.9787], ["Hf", 0.9773, 0.4869, 0.6167], ["Nb", 0.5959, 0.0677, 0.3839], ["Hf", 0.4678, 0.3118, 0.8135], ["O", 0.527, 0.2164, 0.3337], ["O", 0.1202, 0.9044, 0.8562], ["O", 0.4109, 0.7751, 0.261], ["O", 0.1336, 0.615, 0.6462], ["O", 0.5501, 0.7099, 0.0314]]}, "structure_after_r2scan": {"lattice_angstrom": [[10.709, -0.043, -0.067], [-0.043, 11.005, 0.057], [-0.067, 0.057, 10.588]], "sites_fractional": [["O", 0.1174, 0.7918, 0.313], ["Hf", 0.5995, 0.5384, 0.0833], ["O", 0.0871, 0.3303, 0.7021], ["Hf", 0.4821, 0.3093, 0.5049], ["O", 0.8661, 0.0891, 0.6582], ["O", 0.053, 0.6686, 0.9584], ["O", 0.011, 0.1102, 0.8765], ["Hf", 0.7807, 0.3103, 0.3017], ["Hf", 0.5562, 0.8546, 0.1554], ["Hf", 0.7773, 0.2215, 0.5879], ["O", 0.6128, 0.8752, 0.7988], ["O", 0.7662, 0.1519, 0.4065], ["O", 0.9907, 0.5852, 0.1782], ["Hf", 0.9887, 0.2832, 0.8522], ["O", 0.5943, 0.4251, 0.9196], ["O", 0.9818, 0.8893, 0.0886], ["O", 0.2823, 0.2732, 0.1254], ["Nb", 0.5246, 0.739, 0.6763], ["O", 0.3972, 0.8563, 0.6951], ["Hf", 0.5727, 0.0422, 0.8645], ["O", 0.8084, 0.5275, 0.3282], ["O", 0.0863, 0.3927, 0.9826], ["O", 0.4161, 0.6112, 0.6945], ["O", 0.8511, 0.3394, 0.7138], ["O", 0.2467, 0.6082, 0.1358], ["Nb", 0.6826, 0.5546, 0.4357], ["O", 0.5782, 0.6007, 0.2758], ["O", 0.5768, 0.3891, 0.672], ["Nb", 0.1182, 0.9967, 0.0014], ["O", 0.6481, 0.2125, 0.815], ["Hf", 0.3461, 0.0086, 0.6103], ["Hf", 0.6949, 0.2573, 0.0097], ["Hf", 0.0964, 0.7372, 0.1241], ["O", 0.9001, 0.3562, 0.4759], ["O", 0.5925, 0.7006, 0.5192], ["O", 0.415, 0.4687, 0.435], ["O", 0.6524, 0.6489, 0.7755], ["Hf", 0.8299, 0.0068, 0.1265], ["O", 0.1733, 0.4148, 0.247], ["Hf", 0.2869, 0.5258, 0.5837], ["O", 0.5016, 0.9729, 0.4975], ["O", 0.8671, 0.8538, 0.8256], ["Hf", 0.1192, 0.2244, 0.2279], ["O", 0.7687, 0.5928, 0.9867], ["O", 0.0102, 0.1128, 0.1207], ["Nb", 0.1812, 0.2406, 0.5624], ["O", 0.168, 0.0928, 0.6522], ["O", 0.3357, 0.4046, 0.9109], ["O", 0.7618, 0.1759, 0.1706], ["Hf", 0.9801, 0.9622, 0.7337], ["O", 0.0077, 0.8624, 0.5876], ["O", 0.8418, 0.3565, 0.9477], ["O", 0.7403, 0.0691, 0.9709], ["O", 0.4297, 0.1183, 0.7606], ["Hf", 0.3806, 0.5945, 0.2879], ["O", 0.7347, 0.851, 0.0757], ["Hf", 0.0173, 0.4757, 0.3339], ["O", 0.2736, 0.6479, 0.4403], ["O", 0.9524, 0.3297, 0.2336], ["O", 0.141, 0.4219, 0.4976], ["O", 0.9891, 0.6091, 0.4638], ["Hf", 0.9499, 0.5309, 0.9941], ["O", 0.3406, 0.3469, 0.6469], ["O", 0.0983, 0.1994, 0.4147], ["O", 0.5058, 0.2095, 0.9981], ["O", 0.9182, 0.5338, 0.7959], ["Hf", 0.3918, 0.1192, 0.1214], ["O", 0.4564, 0.9933, 0.2549], ["O", 0.4947, 0.9736, 0.0243], ["Hf", 0.7329, 0.7685, 0.9074], ["O", 0.238, 0.0776, 0.2471], ["Hf", 0.1121, 0.747, 0.5039], ["Hf", 0.7278, 0.4762, 0.781], ["O", 0.3387, 0.1759, 0.4996], ["O", 0.5972, 0.1696, 0.5555], ["Hf", 0.276, 0.9042, 0.2994], ["O", 0.6897, 0.9592, 0.2698], ["O", 0.6862, 0.3886, 0.1535], ["O", 0.6485, 0.3843, 0.4324], ["O", 0.2471, 0.9031, 0.4865], ["O", 0.2246, 0.8768, 0.1061], ["Nb", 0.2622, 0.4375, 0.0646], ["O", 0.4285, 0.4734, 0.1385], ["O", 0.7766, 0.5388, 0.5914], ["O", 0.2643, 0.0874, 0.9879], ["Hf", 0.9763, 0.4837, 0.6178], ["Nb", 0.5927, 0.0679, 0.3848], ["Hf", 0.4682, 0.3072, 0.8109], ["O", 0.5147, 0.2085, 0.3214], ["O", 0.1233, 0.9115, 0.8555], ["O", 0.4105, 0.7736, 0.2612], ["O", 0.1374, 0.611, 0.6492], ["O", 0.5538, 0.71, 0.0335]]}, "run_times": ["r²SCAN and HSE06 on the channel's crystal in our DFT code (4 atoms): 11 s on 16 vCPUs (Intel Xeon).", "melt, quench and vibrations of the glass with PET-MAD, 6 runs (93 atoms): 2,270 to 2,633 s each on 4 vCPUs (AMD EPYC).", "r²SCAN relaxation of the glass in our DFT code, 6 runs (93 atoms): 191 to 855 s each on 16 vCPUs (AMD EPYC, Intel Xeon).", "levels of the glass in our DFT code, once with HSE06 and twice with dielectric-dependent PBE0, 6 runs (93 atoms): 351 to 581 s each on 16 vCPUs (AMD EPYC).", "melt and quench of the insulator on the channel with PET-MAD, 10 runs (270 atoms): 647 to 4,005 s each on 16 vCPUs (AMD EPYC, Intel Xeon).", "r²SCAN relaxation of the stack in our DFT code, 10 runs (360 atoms): 388 to 1,574 s each on 16 vCPUs (AMD EPYC, Intel Xeon)."]}